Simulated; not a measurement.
{"formula": "Au5Ge2Sb2", "space_group": "C2/m", "property": "plasma frequency and Fermi velocity", "method": {"name": "r²SCAN", "program": "The DFT code and BoltzTraP2 26.3.1", "known_error": "In our tests on 28 metals, its plasma frequencies missed the measured ones by 13% in the median and were mostly too high, most of all in the magnets Fe and FeSn, at 1.7 and 2.6 times the measured."}, "notes": ["BoltzTraP2 interpolated the bands from 2528 irreducible k-points. The sums over the Fermi surface are at 300 K, without spin–orbit coupling. The plasma frequency is Drude's, unscreened. All electrons are taken to have one mean free path λ, which isn't calculated. Correlations that make electrons heavier are left out."], "structure": {"cell": {"a": 12.719, "b": 4.612, "c": 7.132, "beta": 105.06}, "sites": [["Au", "2a", 0, 0, 0], ["Au", "4i", 0.1812, 0, 0.4979], ["Au", "4i", 0.3863, 0, 0.0584], ["Ge", "4i", 0.1852, 0, 0.8618], ["Sb", "4i", 0.4259, 0, 0.6245]], "relaxed_in": "r²SCAN", "starting_structure": "a calculated one from the Alexandria database"}, "values": {"plasma_frequency_eV": 4.56, "rms_fermi_velocity_1e5_m_per_s": 6.73, "resistivity_times_mean_free_path_1e-16_ohm_m2": 17.0, "lowest_plasma_frequency_eV": 3.39, "highest_plasma_frequency_eV": 5.32, "resistivity_times_mean_free_path_along_best_axis_1e-16_ohm_m2": 13.0, "resistivity_times_mean_free_path_along_worst_axis_1e-16_ohm_m2": 27.3}, "ground_state": {"method": "r²SCAN", "program": "dft", "energy_above_hull_meV_per_atom": 101, "magnetic_order": "none"}, "notes_on_the_results": {"notes": ["The plasma frequency is 5.32 eV along b, 4.76 at 15° from [101] and 3.39 at 17° from [10−1], with a root mean square of 4.56. On their own k-mesh, these sums have 0.39 states per eV and atom at the Fermi level.", "The resistivity times λ is 13.0 × 10⁻¹⁶ Ω m² along b, 16.0 at 20° from [101] and 27.3 at 13° from [10−1], with a harmonic mean of 17.0."]}, "run_times": {"this_property": ["r²SCAN single point with band energies, 9 runs (9 atoms, 225 k-points): from 7 s (bands at 109 k-points) to 26 s (bands at 320 k-points) on 16 vCPUs (AMD EPYC), summing to 3.0 min.", "BoltzTraP2, band interpolation and Boltzmann transport, 4 runs (9 atoms): from 5 s (5 bands, 109 irreducible k-points) to 36 s (6 bands, 2,528 irreducible k-points) on 4 vCPUs (AMD EPYC), summing to 56 s.", "Together these used 52 vCPU-minutes."]}}